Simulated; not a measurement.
{"formula": "CaSi2O5", "space_group": "P-1", "property": "point defect", "of": {"defect": "interstitial H"}, "method": {"name": "DD-RSH-CAM supercell at one k-point, with the atoms held where r²SCAN left them after a search in PBEsol, and corrected for its size", "program": "VASP 6.6.1, with our DFT code for the band gap and the permittivities, and pydefect 0.10.1 for the correction", "known_error": "Hydrogen's levels were 0.13 eV from measured ones on average in eight semiconductors, though in wide gaps it came out deep where a shallow state is also seen."}, "notes": ["Charges from +1 to −1 were calculated, in a supercell of 128 atoms whose images lie 10.4 Å apart. There, at one mean-value k-point, away from Γ, VASP relaxed eleven defect structures with PBEsol, and then, with r²SCAN, the best at each charge that the defect held. A relaxation stops, often at its first step in the second functional, once it is predicted to gain under 4 meV more in the first or 8 meV in the second, and that gain is counted. One that runs out of steps may have up to 50 meV left. The size correction (after Kumagai and Oba) uses a static permittivity of 8.5 to 10.2 by axis.", "Only its likeliest places were calculated, so a lower one may have been missed. Only the nearest neighbours are listed, so longer bonds may be left out.", "In our tests on nine oxides of Zn, Cd or main-group metals, DD-RSH-CAM's gap was always wider than the measured one, by 0.7 eV on average. So this gap may be too wide, and levels may lie nearer one edge or both than is given.", "The remaining notes are on the crystal's structure and ground state.", "The measured crystal that matches it was made under high pressure, and may be only metastable at normal pressure.", "The gap in r²SCAN is typically 20 to 30% too narrow, by our tests."], "caution": "Some of these results are doubtful; see the notes after them.", "values": {"host_band_gap_eV": 8.97, "stable_charges": [1, -1], "transition_levels": [{"charges": "+1/-1", "above_valence_band_eV": 5.98, "below_conduction_band_eV": 2.99}]}, "structure": {"cell": {"a": 6.52, "b": 7.243, "c": 7.55, "alpha": 69.52, "beta": 81.62, "gamma": 84.79}, "sites": [["Ca", "2i", 0.113, 0.5291, 0.2134], ["Ca", "2i", 0.318, 0.9587, 0.3202], ["Si", "1a", 0, 0, 0], ["Si", "1h", 0.5, 0.5, 0.5], ["Si", "2i", 0.1581, 0.1841, 0.5785], ["Si", "2i", 0.3, 0.7468, 0.778], ["Si", "2i", 0.3739, 0.3015, 0.93], ["O", "2i", 0.025, 0.8477, 0.2417], ["O", "2i", 0.0696, 0.199, 0.387], ["O", "2i", 0.1204, 0.8054, 0.9339], ["O", "2i", 0.2167, 0.496, 0.9002], ["O", "2i", 0.2496, 0.3998, 0.5386], ["O", "2i", 0.2537, 0.1002, 0.9853], ["O", "2i", 0.3263, 0.9985, 0.6338], ["O", "2i", 0.3846, 0.6893, 0.5809], ["O", "2i", 0.4499, 0.6573, 0.2554], ["O", "2i", 0.4779, 0.2761, 0.1231]], "relaxed_in": "r²SCAN", "starting_structure": "a measured one from the Crystallography Open Database"}, "ground_state": {"method": "r²SCAN", "program": "our DFT code", "energy_above_hull_meV_per_atom": 62, "magnetic_order": "none"}, "notes_on_the_results": {"notes": ["VASP then ran DD-RSH-CAM on three of the defect's structures and on the perfect cell, with the atoms held. Those are the states that were stable in r²SCAN or might become so, and the hybrid hasn't tested any other charge. The valence-band top is the perfect cell's highest level, moved by r²SCAN's step from its k-point to the true top, and the gap of 9.0 eV is DD-RSH-CAM's by our DFT code. DD-RSH-CAM's share of exact exchange falls from 100% at short range to 33% at long range, which is the inverse of the crystal's electronic permittivity, and is half way between at 0.3 Å.", "As the Fermi level rises through the gap, the defect's charge goes from +1 to −1. (+1/−1) lies 5.98 eV above the valence-band top and 2.99 eV below the conduction-band bottom. It takes more than one electron at once (negative U), and there the charge 0 lies 1.17 eV higher.", "Counting from the valence-band top, the study from r²SCAN's energies, in HSE06's gap of 6.9 eV, has (+1/−1) at 4.47 eV. That puts (+1/−1) 2.47 eV below HSE06's conduction-band bottom.", "At a charge of +1, it has 1 O at 1.02 Å. At a charge of −1, it has 1 Si at 1.62 Å and 2 Ca at 2.19 to 2.24 Å.", "Another form of this crystal is 1 meV per atom lower, so this one may be unstable to a distortion that this supercell can't hold."]}, "run_times": {"this_property": ["Our DFT code, r²SCAN DFPT permittivity and Born charges with their ground state (32 atoms, 36 k-points, further k-points of its own for the field's response): 56 s on 16 vCPUs (Intel Xeon).", "Our DFT code, RPA@r²SCAN dielectric matrix at one q-point with its ground state (32 atoms, 2 k-points, 1,377 empty bands, 150 eV screening cutoff): 30 s on 16 vCPUs (AMD EPYC).", "Our DFT code, DD-RSH-CAM single point (32 atoms, 18 k-points): 1.9 min on 16 vCPUs (AMD EPYC).", "Our DFT code, DD-RSH-CAM's screened stand-in single point with band energies (32 atoms, 18 k-points, bands at 2 k-points): 2.3 min on 16 vCPUs (AMD EPYC).", "Our DFT code, r²SCAN single point (32 atoms, 36 k-points): 7 s on 16 vCPUs (AMD EPYC).", "Our DFT code, HSE06 single point with band energies (32 atoms, 18 k-points, bands at 2 k-points): 1.8 min on 16 vCPUs (AMD EPYC).", "Our DFT code, r²SCAN single point with band energies (32 atoms, 60 k-points, bands at 4 k-points): 11 s on 16 vCPUs (AMD EPYC).", "Our DFT code, r²SCAN DFPT Γ-point phonons, permittivity and Born charges with their ground state (32 atoms, 36 k-points, further k-points of its own for the field's response): 86 s on 16 vCPUs (AMD EPYC).", "pydefect, finite-size charge corrections, 13 runs: 2 to 4 s each on 4 vCPUs (AMD EPYC), summing to 35 s.", "Its runs, timed or not, include those on the perfect crystal, and the semilocal search for the defect's structures."]}}